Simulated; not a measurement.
{"material": "amorphous Ge₁₃Ga₇Te₈₀", "nominal_atomic_percent": {"Ga": 7.0, "Ge": 13.0, "Te": 80.0}, "how_its_cells_were_made": "A learned potential (a NEP) cooled 6 melts of about 100 atoms (starting temperature 1200 K) at 0.7 K/ps, under 0.3 GPa, and another, PET-MAD, annealed them. VASP, in r²SCAN+rVV10 without spin, then relaxed each glass's atoms and volume at 0 K. The melts were cooled under a load, which was chosen to bring six trial glasses near their measured densities. So fast a quench leaves more disorder than a real glass has, and the composition may really crystallise or unmix.", "cell": "Number 3 of 6. One cell's values scatter about the glass's.", "atoms_in_the_cell": {"Ga": 6, "Ge": 13, "Te": 79}, "structure": {"method": "A learned potential's quench, last relaxed in r²SCAN+rVV10 by our DFT code.", "cubic_cell_side_angstrom": 15.098, "positions_angstrom": {"Ga": [[7.08, 12.55, 0.51], [8.9, 6.87, 12.89], [12.52, 1.41, 4.54], [11.45, 10.96, 7.74], [14.26, 8.78, 6.59], [0.63, 6.23, 9.13]], "Ge": [[3.73, 5.36, 6.88], [1.64, 10.61, 0.7], [9.56, 2.71, 7.55], [9.18, 1.68, 3.56], [10.12, 4.06, 11.03], [12.48, 0.07, 8.29], [2.82, 12.26, 5.31], [0.07, 0.26, 11.21], [6.03, 3.09, 5.57], [5.53, 0.65, 14.81], [2.91, 7.67, 12.37], [9.17, 9.25, 5.29], [2.46, 1.83, 7.82]], "Te": [[3.25, 3.82, 13.67], [8.47, 11.74, 4.8], [4.86, 11.77, 14.46], [8.01, 5.54, 10.8], [8.39, 5.04, 7.06], [0.42, 13.22, 9.77], [10.05, 6.97, 1.64], [10.43, 11.15, 1.82], [3.81, 9.85, 11.24], [4.79, 14.09, 6.02], [2.17, 10.86, 7.33], [12.69, 0.91, 10.9], [7.7, 10.44, 1.93], [1.14, 4.8, 6.98], [8.98, 13.39, 14.03], [13.26, 11.4, 13.6], [9.7, 12.91, 7.1], [7.08, 7.62, 4.9], [9.34, 1.76, 9.98], [6.17, 8.61, 10.54], [5.19, 6.17, 13.48], [6.28, 0.33, 9.59], [4.03, 1.3, 4.72], [11.76, 14.03, 4.38], [11.39, 2.82, 2.71], [3.77, 14.5, 8.68], [4.89, 2.02, 11.69], [7.38, 11.94, 8.34], [13.59, 5.62, 3.54], [6.36, 14.66, 1.91], [1.08, 11.15, 13.26], [4.9, 3.43, 8.19], [0.67, 15.05, 13.76], [2.94, 5.88, 10.4], [13.37, 11.17, 6.07], [11.93, 11.72, 10.2], [0.02, 14.86, 7.47], [7.05, 8.72, 13.28], [9.21, 5.07, 4.43], [1.77, 2.17, 10.45], [1.26, 1.93, 2.52], [14.14, 4.35, 10.33], [10.93, 3.6, 13.46], [14.53, 3.12, 0.87], [10.15, 8.68, 7.63], [8.83, 5.0, 14.77], [13.52, 12.22, 1.14], [10.16, 10.79, 13.88], [12.37, 7.01, 0.18], [0.33, 8.02, 12.89], [7.4, 3.51, 2.87], [12.35, 6.97, 5.7], [3.36, 8.66, 0.78], [13.41, 0.85, 14.85], [2.85, 12.78, 1.71], [11.32, 7.92, 12.86], [7.78, 12.94, 10.94], [7.19, 1.93, 13.28], [12.15, 2.56, 7.0], [4.34, 10.86, 3.72], [9.58, 14.39, 2.62], [9.52, 10.62, 11.02], [4.48, 5.33, 4.41], [5.94, 6.19, 0.97], [4.05, 7.65, 8.16], [8.24, 1.06, 6.03], [14.68, 9.91, 2.09], [5.37, 9.5, 6.13], [1.07, 13.4, 3.83], [1.51, 6.68, 1.13], [4.3, 14.16, 13.1], [14.71, 5.26, 12.89], [1.25, 6.0, 3.87], [15.0, 1.96, 4.99], [4.11, 2.56, 0.83], [11.72, 5.59, 9.66], [11.31, 8.92, 3.63], [14.44, 8.43, 9.17], [1.53, 8.7, 5.43]]}}, "density": {"method": "The volume that VASP's r²SCAN+rVV10 gave after the learned potential's quench.", "known_error": "It was about 4% under the measured density in 32 chalcogenide glasses and films.", "g_per_cm3": 5.52}, "thermal_conductivity": {"method": "Calculated by the harmonic theory of Allen and Feldman, in r²SCAN+rVV10 without spin, by our plane-wave PAW DFT code. That relaxed the cell's atoms again at its volume, to 0.003 eV/Å, and found its force constants by perturbation theory, at 420 eV and Γ. They were interpolated to 4×4×4 wavevectors. The long-ranged forces of the Born charges are left out in this cell, where the filled and empty levels at that k-point, which may be a defect's, lie within 0.5 eV, and the levels there are smeared by 0.05 eV. A mode's diffusivity sums its couplings to the others by the heat flux, and we gave that sum's delta function a Gaussian's standard deviation of 0.28 meV, which is four spacings of the lower half of the modes. The modes have Bose–Einstein statistics, and the structure is frozen at every temperature. Anharmonicity, the long free paths of sound waves, any electrons' heat and a film's interfaces are left out.", "known_error": "It usually reads low, and it failed its check on changes. For about 35 chalcogenide glasses and films at room temperature, it gave a median of about 0.75 of the measured value, and 0.6 to 1.15 for eight in ten. Most bulk selenides read about 0.7, as did Ge₂Sb₂Te₅, the best-measured film, while one laboratory's films and two Te-rich glasses mostly read high. It followed the changes among bulk Ge–Ga–Se glasses, but among like tellurides it did worse than assuming none. Other temperatures are unchecked, and many such glasses soften or crystallise below 600 K.", "at_300_k_w_per_m_k": 0.128, "along_x_y_and_z_at_300_k_w_per_m_k": [0.135, 0.118, 0.13], "by_temperature_w_per_m_k": {"100 K": 0.121, "150 K": 0.125, "200 K": 0.126, "250 K": 0.127, "300 K": 0.128, "400 K": 0.128, "500 K": 0.128, "600 K": 0.128}}, "run_times": ["r²SCAN+rVV10 relaxation, perturbation theory and Allen–Feldman sums in our DFT code (98 atoms): 4,801 s on 16 vCPUs (AMD EPYC)."]}